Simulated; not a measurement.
{"formula": "CuTi2S4", "space_group": "R-3m", "property": "surface energy and work function", "of": {"face": "(1 0 -1 1)", "terminations": ["2 S, with Ti at 0.21 Å beneath it as cut", "Cu, with 2 S at 0.43 Å beneath it as cut"]}, "method": {"name": "r²SCAN on a slab", "program": "dft", "known_error": "In our r²SCAN tests on four faces of Fe and Ni, work functions were 0.25 to 1.0 eV too low, and Fe's mean surface energy matched measurement; other magnets' are untested."}, "notes": ["The slab was started in the crystal's magnetic order, and no other was tried at the face.", "The surface stress is rough: in our test on one face of a metal, it went from 0.8 to 1.9 N/m with the mesh and the thickness.", "The moments are sizes, for each element's outermost atoms, however deep those lie. Each is within a sphere whose radius is about 0.4 of its atom's shortest bond, so a change in that bond at the face changes the value by that alone.", "The cut breaks 8.5 Ti–S (2.44 to 2.47 Å), 4.9 Cu–S (2.25 Å) and 1.2 Cu–Ti (2.94 Å) bonds per nm², for the two new faces together.", "The slab's two sides differ, so its energy and stress are their means, and any pair of numbers is in the order of the terminations.", "The slab is bare and stoichiometric. A learned potential (PET-OMat) chose its cut and starting positions, from which r²SCAN relaxed it, with its middle held. A reconstruction may have been missed, and no other thickness was tried.", "The remaining notes are on the crystal's structure and ground state.", "A real form can lie above another if it is made at high pressure or temperature. DFT can also misrank two forms, as r²SCAN puts rutile above anatase, and hcp Co above bcc.", "Without a U, r²SCAN can turn an insulating sulfide or selenide with moments into a metal, as r²SCAN did GaV₄S₈ in our tests, though most such metals had no gap in HSE06 either.", "r²SCAN can give a metal moments that are too large, or that the real one lacks, and can choose the wrong order."], "caution": "Some of these results are doubtful; see the notes after them.", "structure": {"cell": {"a": 7.022, "c": 34.694}, "sites": [["Cu", "6c", 0, 0, 0.1465], ["Cu", "6c", 0, 0, 0.3127], ["Ti", "3a", 0, 0, 0], ["Ti", "3b", 0, 0, 0.5], ["Ti", "18h", 0.1662, 0.8338, 0.2511], ["S", "6c", 0, 0, 0.2115], ["S", "6c", 0, 0, 0.3767], ["S", "18h", 0.1593, 0.8407, 0.5422], ["S", "18h", 0.1603, 0.8397, 0.9563]], "relaxed_in": "r²SCAN", "starting_structure": "a measured one from the Crystallography Open Database", "slab": {"atoms": 56, "thickness_A": 12.0, "surface_cell": {"a": 7.02, "b": 12.25, "gamma": 106.6}}}, "values": {"mean_surface_energy_J_per_m2": 0.76, "work_function_eV": [4.31, 5.26], "mean_tensile_surface_stress_averaged_over_directions_N_per_m": 0.0, "outer_atoms_move_out_from_slab_middle_A": [{"S": 0.08}, {"Cu": -0.84}], "moment_within_spheres_of_topmost_atoms_μB": [{"Ti": 0.79}, {"Ti": 0.22}], "their_moment_within_spheres_in_the_crystal_μB": [{"Ti": 0.4}, {"Ti": 0.4}]}, "ground_state": {"method": "r²SCAN", "program": "dft", "energy_above_hull_meV_per_atom": 22, "magnetic_order": "ferromagnetic", "kind_of_order_is_decided_in_this_method": false}, "notes_on_the_results": {"notes": ["Relaxing forms new Cu–S bonds of 2.46 Å in place of severed ones.", "It moves Cu atoms by up to 2.0 Å, so the values are of a face that has rearranged, and may no longer end as it was cut.", "Another cut of this face gives 0.85 J/m², as the mean of its two sides.", "The remaining notes are on the crystal's structure and ground state.", "The crystal lies 22 meV per atom above another structure of this formula, a measured one (COD 4311684) in space group Fd-3m.", "The magnetic order is undecided, since the lowest states are too close to rank with confidence."]}, "run_times": {"this_property": ["The learned potential PET-OMat, first guess at the structure, which DFT may not use (28 atoms): 16 s on 4 vCPUs (AMD EPYC).", "The learned potential PET-OMat, screening and relaxations of candidate slabs, 4 runs: from 64 s (at most 96 atoms, 1 face) to 3.7 min (at most 146 atoms, 4 faces) on 16 vCPUs, summing to 9.5 min.", "r²SCAN relaxation in a fixed cell, 8 runs (spin-polarised, cell with vacuum): from 2.2 min to 9.9 min (both of those: 56 atoms, 18 k-points, 6 steps) on 16 vCPUs, summing to 41 min.", "r²SCAN single point, 10 runs (spin-polarised): from 57 s (28 atoms, 64 k-points, cell with vacuum) to 10 min (28 atoms, 480 k-points) on 16 vCPUs (Intel Xeon), summing to 62 min.", "Together these used 30 vCPU-hours.", "These runs were for 6 cuts of its faces together."]}}